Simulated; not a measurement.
{"material": "amorphous Si₇₈Zr₂₂ oxynitride with 51% N", "family": "silicate glasses and oxynitrides", "design": {"base": "Si", "second": "Zr", "second_percent": 22, "third": null, "third_percent": 0, "fourth": null, "fourth_percent": 0, "nitrogen": 51}, "nominal_atomic_percent": {"N": 31.34, "O": 30.11, "Si": 30.07, "Zr": 8.48}, "method": "One cell of this glass, which learned potentials quenched from the melt and DFT then relaxed. One cell's values scatter about the glass's. Springs kept the hot anions from pairing. So fast a quench leaves more disorder than a real glass has, and the composition may really crystallise or unmix. VASP then calculated the cells in r²SCAN+rVV10 at one k-point, without spin. A cell counts as relaxed if no force is over 0.15 eV/Å. A learned potential proposes how the ions follow a strain or a field, and directions in which it slides are pinned. That can leave one cell's modulus a fifth too high. The moduli are Voigt's averages, an upper bound. Neighbours are counted within 1.32 times the cation's usual distance to its three nearest anions, and their means are over the cations. The mean bond length averages each kind of bond's median. The formation energy is from the elements' crystals and molecules, whose runs had their own cutoff and k-meshes, with no correction. The electrons' responses are plain r²SCAN's. The spectrum is of independent electrons on a finer mesh, with the empty bands raised by HSE06's shift. Tauc's line is fitted where α is 30,000 to 200,000 per cm, and no gap is given where it ends well below the cells' lowest transitions. The index is at 633 nm, from ε∞ in a finite field, with that spectrum's dispersion.", "check_against_measurements": {"summary": "Against measurements on dense films and bulk glasses of oxides and oxynitrides, this method's mean error, and its root-mean-square error in a change, were: density 1% low and 5% (45 cases); Young's modulus 18% low and 21% (29 cases); index 1% high and 3% (34 cases); dielectric constant κ 3% low and 37% (76 cases); Tauc gap 13% low and 23% (31 cases, and 1 with no value). Over amorphous materials of all sorts, they were 1% high and 2% for 50 bond lengths, and 1% high and 13% for 53 coordination numbers. No formation energy or thermal conductivity was compared.", "properties": {"density": {"bar": "met", "least_change_taken_as_resolved": "12%"}, "Young's modulus": {"bar": "missed, with an error in a change of 21% (23% among films), against a bar of 11% and 64% for predicting no change", "least_change_taken_as_resolved": "26%"}, "refractive index": {"bar": "missed, with an error in a change of 4.1% among films, against a bar of 3.5% and 19% for predicting no change", "least_change_taken_as_resolved": "7%"}, "dielectric constant κ": {"bar": "missed, with an error in a change of 37% (45% among films), against a bar of 15% and 90% for predicting no change", "least_change_taken_as_resolved": "45%"}, "Tauc gap": {"bar": "missed, with an error in a change of 23%, against a bar of 9% and 39% for predicting no change", "least_change_taken_as_resolved": "26%"}, "mean bond length": {"bar": "missed, with an error in a change of 2.7% among films, against a bar of 2% and 22% for predicting no change", "least_change_taken_as_resolved": "4%"}, "mean coordination number": {"bar": "missed, with an error in a change of 13% (15% among films), against a bar of 10% and 69% for predicting no change", "least_change_taken_as_resolved": "17%"}}}, "atoms_in_the_cell": {"N": 30, "O": 29, "Si": 29, "Zr": 8}, "density_g_per_cm3": 3.531, "youngs_modulus_gpa": 157.282, "mean_coordination": 4.297, "mean_bond_length_angstrom": 1.807, "formation_energy_ev_per_atom": -2.081, "static_dielectric_constant": 9.987, "refractive_index": 1.98, "tauc_gap_ev": 4.054, "bulk_modulus_gpa": 116.644, "shear_modulus_gpa": 61.666, "electronic_dielectric_constant": 3.791, "hse06_gap_between_levels_at_gamma_ev": 3.221, "failures": [], "structure_from_the_learned_potential": {"cubic_cell_side_angstrom": 10.461, "positions_angstrom": {"N": [[4.422, 3.368, 2.823], [6.192, 1.009, 7.096], [5.273, 0.014, 9.567], [0.01, 5.244, 7.586], [10.254, 6.136, 0.262], [3.657, 2.61, 0.024], [3.446, 8.469, 2.086], [7.328, 4.119, 2.852], [3.888, 2.031, 7.779], [8.102, 4.448, 0.163], [1.362, 9.855, 3.525], [3.397, 1.824, 5.018], [2.245, 4.045, 6.492], [8.722, 2.105, 9.424], [4.566, 9.387, 7.031], [7.394, 9.354, 5.814], [6.048, 3.178, 8.941], [0.244, 2.378, 7.411], [1.105, 3.466, 9.386], [3.493, 4.769, 9.208], [1.984, 4.581, 1.369], [0.052, 2.254, 4.539], [4.849, 7.253, 10.12], [9.982, 8.413, 4.92], [0.098, 0.517, 9.636], [0.986, 7.201, 2.655], [8.246, 9.965, 8.247], [8.481, 1.538, 6.15], [0.241, 8.266, 8.719], [4.308, 0.688, 2.502]], "O": [[8.055, 7.148, 9.387], [2.09, 8.71, 6.071], [9.284, 5.989, 3.685], [2.414, 9.691, 8.664], [2.453, 4.751, 3.855], [5.856, 9.266, 1.637], [5.797, 5.231, 4.455], [2.098, 2.067, 2.543], [8.02, 4.217, 7.913], [2.268, 6.874, 0.358], [4.202, 5.917, 2.009], [5.843, 7.258, 5.558], [2.96, 7.208, 8.119], [1.243, 9.33, 0.78], [0.912, 6.203, 5.252], [7.684, 8.266, 3.491], [8.831, 0.262, 3.7], [8.125, 10.004, 0.362], [5.032, 9.293, 4.27], [9.269, 2.556, 2.105], [0.366, 0.082, 6.144], [7.617, 6.726, 1.388], [6.891, 2.205, 1.068], [8.484, 4.123, 5.555], [5.311, 6.061, 7.613], [4.84, 4.026, 6.273], [3.527, 6.252, 5.618], [6.363, 2.56, 4.637], [8.355, 6.512, 6.541]], "Si": [[10.454, 2.13, 9.079], [4.85, 0.475, 7.951], [3.301, 4.626, 2.501], [5.856, 3.757, 3.641], [4.263, 6.289, 8.824], [2.249, 5.309, 5.334], [10.201, 1.574, 6.05], [5.66, 8.861, 5.692], [8.945, 5.05, 6.818], [4.648, 9.538, 2.72], [0.036, 6.953, 4.105], [1.08, 6.095, 1.333], [3.003, 8.762, 7.419], [7.634, 0.249, 6.835], [2.465, 3.82, 10.364], [3.516, 1.904, 3.389], [8.489, 9.291, 4.404], [7.646, 3.453, 9.344], [7.945, 3.355, 1.477], [0.944, 9.417, 5.137], [8.533, 6.129, 0.187], [3.515, 2.826, 6.281], [5.053, 5.823, 5.957], [3.82, 7.177, 1.004], [8.795, 0.377, 9.638], [4.383, 3.185, 9.011], [1.026, 3.834, 7.629], [1.047, 9.568, 9.597], [1.753, 8.756, 2.27]], "Zr": [[8.474, 2.562, 4.157], [1.002, 6.448, 8.982], [8.88, 8.078, 7.703], [6.447, 8.878, 10.283], [5.122, 1.364, 0.732], [6.637, 2.927, 6.744], [0.391, 1.238, 2.86], [7.392, 6.339, 3.349]]}}, "structure_relaxed_by_dft": {"cubic_cell_side_angstrom": 10.453, "positions_angstrom": {"N": [[4.418, 3.356, 2.807], [6.184, 1.024, 7.08], [5.3, 0.014, 9.563], [0.004, 5.258, 7.58], [10.244, 6.141, 0.258], [3.655, 2.606, 0.02], [3.437, 8.466, 2.076], [7.313, 4.115, 2.848], [3.852, 2.01, 7.783], [8.093, 4.453, 0.16], [1.361, 9.846, 3.529], [3.393, 1.812, 5.012], [2.244, 4.046, 6.49], [8.717, 2.101, 9.416], [4.576, 9.374, 7.035], [7.383, 9.355, 5.801], [6.04, 3.168, 8.906], [0.244, 2.379, 7.406], [1.103, 3.465, 9.379], [3.496, 4.762, 9.192], [1.985, 4.579, 1.37], [0.047, 2.274, 4.54], [4.856, 7.245, 10.111], [9.967, 8.403, 4.921], [0.102, 0.514, 9.624], [0.975, 7.197, 2.657], [8.235, 9.952, 8.242], [8.475, 1.539, 6.15], [0.25, 8.26, 8.717], [4.327, 0.686, 2.497]], "O": [[8.053, 7.158, 9.375], [2.083, 8.697, 6.082], [9.255, 5.979, 3.682], [2.426, 9.688, 8.667], [2.471, 4.745, 3.86], [5.854, 9.218, 1.642], [5.78, 5.211, 4.459], [2.096, 2.051, 2.538], [8.014, 4.222, 7.921], [2.265, 6.869, 0.354], [4.206, 5.914, 2.009], [5.842, 7.251, 5.534], [2.97, 7.207, 8.119], [1.241, 9.322, 0.782], [0.903, 6.194, 5.241], [7.69, 8.271, 3.467], [8.837, 0.265, 3.705], [8.135, 9.984, 0.373], [5.017, 9.285, 4.266], [9.262, 2.558, 2.103], [0.363, 0.08, 6.139], [7.603, 6.727, 1.385], [6.884, 2.22, 1.038], [8.448, 4.121, 5.572], [5.314, 6.059, 7.599], [4.835, 4.007, 6.279], [3.521, 6.259, 5.619], [6.359, 2.548, 4.627], [8.314, 6.517, 6.546]], "Si": [[10.444, 2.129, 9.074], [4.855, 0.48, 7.947], [3.302, 4.621, 2.498], [5.844, 3.745, 3.633], [4.271, 6.281, 8.819], [2.245, 5.31, 5.334], [10.192, 1.572, 6.046], [5.658, 8.859, 5.684], [8.928, 5.062, 6.824], [4.641, 9.521, 2.716], [0.02, 6.945, 4.098], [1.075, 6.088, 1.339], [3.01, 8.758, 7.418], [7.622, 0.253, 6.831], [2.463, 3.817, 10.359], [3.516, 1.892, 3.384], [8.484, 9.284, 4.402], [7.63, 3.442, 9.345], [7.939, 3.363, 1.473], [0.945, 9.402, 5.137], [8.526, 6.134, 0.183], [3.504, 2.81, 6.28], [5.049, 5.82, 5.945], [3.823, 7.175, 1.003], [8.791, 0.373, 9.635], [4.375, 3.178, 8.994], [1.017, 3.839, 7.62], [1.053, 9.559, 9.596], [1.745, 8.75, 2.275]], "Zr": [[8.468, 2.571, 4.15], [1.024, 6.443, 8.98], [8.899, 8.075, 7.684], [6.464, 8.856, 10.284], [5.113, 1.361, 0.724], [6.653, 2.94, 6.724], [0.384, 1.233, 2.865], [7.363, 6.353, 3.345]]}}, "run_times": ["melt and quench on the learned potential PET-MAD-S 1.6 (with VASP's single points, to correct its pressure), 6 runs (96 to 101 atoms): 3,036 to 6,690 s each on 4 vCPUs (AMD EPYC, Intel Xeon).", "r²SCAN+rVV10 relaxation in VASP, 6 runs (96 to 101 atoms): 175 to 497 s each on 16 vCPUs (AMD EPYC, Intel Xeon).", "r²SCAN response to a field in VASP, 4 runs (96 to 101 atoms): 1,186 to 2,096 s each on 16 vCPUs (AMD EPYC).", "r²SCAN+rVV10 force constants in VASP, 4 runs (96 to 101 atoms): 470 to 788 s each on 16 vCPUs (AMD EPYC).", "r²SCAN+rVV10 elastic constants in VASP, 6 runs (96 to 101 atoms): 699 to 1,052 s each on 16 vCPUs (AMD EPYC).", "HSE06 levels in VASP, 4 runs (96 to 101 atoms): 179 to 304 s each on 16 vCPUs (AMD EPYC).", "r²SCAN optical spectrum in VASP, 4 runs (96 to 101 atoms): 565 to 608 s each on 16 vCPUs (AMD EPYC, Intel Xeon)."]}